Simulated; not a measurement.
{"formula": "Ba2CeZnS5", "space_group": "Cmc2_1", "property": "Bader charges", "method": {"name": "r²SCAN+rVV10, with Bader's analysis of the density", "program": "our DFT code", "known_error": "In our tests on over 100 crystals, our DFT code's and VASP's mean charges of an element differed by 0.01 e in the median, and by about 0.3 e at most, in perchlorates, where our DFT code's match a calculation with all the electrons."}, "notes": ["Sites are numbered by element in the order of the structure's list, and are given only where an element's atoms differ by 0.05 e or more.", "A Bader charge is not an oxidation state: in a salt it's usually smaller, and in an alloy it also counts how the atoms share the space.", "Our own script averages the atoms' charges, and gives any maximum of the density on a bond between two like atoms of a non-metal or metalloid to those atoms.", "The remaining notes are on the crystal's structure and ground state.", "r²SCAN leaves the 4f electron of trivalent Ce at the Fermi level, which can make an insulator a metal. A partly filled 4f shell has several states in r²SCAN, and a calculation can end in one that is up to 0.1 eV per atom above the lowest."], "caution": "The crystal's structure or ground state is in some doubt; see the notes after the results.", "values": {"mean_charges_e": {"Ba": 1.49, "Ce": 1.95, "Zn": 0.9, "S": -1.16}, "charges_of_unlike_sites_e": {"S1": -1.04, "S2": -1.18, "S3": -1.16, "S4": -1.23, "S5": -1.21}, "mean_basin_volumes_Å3": {"Ba": 26.0, "Ce": 18.4, "Zn": 13.4, "S": 30.2}}, "structure": {"cell": {"a": 4.146, "b": 17.773, "c": 12.739}, "sites": [["Ba", "4a", 0, 0.1117, 0], ["Ba", "4a", 0, 0.1236, 0.3636], ["Ce", "4a", 0, 0.2007, 0.6684], ["Zn", "4a", 0, 0.4457, 0.2543], ["S", "4a", 0, 0.0465, 0.6601], ["S", "4a", 0, 0.2946, 0.0281], ["S", "4a", 0, 0.3116, 0.3129], ["S", "4a", 0, 0.3486, 0.6796], ["S", "4a", 0, 0.498, 0.9132]], "relaxed_in": "r²SCAN+rVV10", "starting_structure": "a calculated one from the Alexandria database"}, "ground_state": {"method": "r²SCAN+rVV10", "program": "our DFT code", "energy_above_hull_meV_per_atom": 10, "magnetic_order": "none"}, "notes_on_the_results": {"notes": ["The remaining notes are on the crystal's structure and ground state.", "At its size, the gap in r²SCAN+rVV10 is typically 20 to 40% too narrow, by our tests, and can be under half the real one.", "Its Ce comes out tetravalent, with no moment, which is doubtful in a compound without N, O, F or Cl: in our tests Ce was trivalent in all 30 such compounds that had a gap and a measured structure, though most of their formulas ask for that. So the real crystal, if it exists, may have moments on Ce, and then a narrower gap or none, whatever the method's usual error."]}, "run_times": {"this_property": ["Our DFT code, r²SCAN+rVV10 single point with Bader charges (18 atoms, 120 k-points): 59 s on 16 vCPUs (Intel Xeon)."]}}